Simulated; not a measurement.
{"series": "Knocking atoms off bare GaAs(110), then modified (added Cl: 2 in the cell, or 1.5 per nm²), along the normal", "what_changes": "the kicked atoms", "about": "These values are gathered from the members' own records, and the series may have further members that aren't given here. A pair of members is compared in the methods that have both. The methods disagree on it if two put it in opposite orders, each by more than any stated margin, and it's otherwise too close to tell if one is within that margin. Signs are counted likewise. A percentage is null where the mean size is within the margin. Agreement between methods doesn't show that they're right.", "quantities": [{"quantity": "the least kick that takes it off, in eV", "methods_and_checks": ["Molecular dynamics in r²SCAN in VASP, on few k-points, with each threshold found to within 3%. Where surfaces are compared, each has one site, chosen for its few bonds to the host, and beside a foreign atom if any is. It needn't be the easiest site. A group's atoms all get the same velocity, and the threshold for a recoil of just one of them could be quite different. A sample was searched again in other functionals. Three thresholds in r²SCAN were checked against electron-beam damage. A threshold's largest part is the energy to free an atom, which was checked by 24 elements' cohesive energies, without zero-point or spin–orbit terms. In r²SCAN those are a mean of 0.36 eV (6%) off, and the differences between elements 0.51 eV (25%), of which 94% have the right sign. The three thresholds meet the marks that were set beforehand, and those differences miss theirs, of 20%. Neither check has a surface of this sort, so it's unchecked."], "members": [{"member": "AsCl from atom 57, with 3 bonds to Ga", "r²SCAN": 6.03}, {"member": "Cl from atom 60, with 1 bond to Ga", "r²SCAN": 4.44}, {"member": "GaCl from atom 51, with 3 bonds to As", "r²SCAN": 4.89}]}, {"quantity": "the frozen removal energy, in eV", "methods_and_checks": ["In VASP, on few k-points. The energy to take the kicked atoms far away with every atom frozen, theirs and the slab's, as single points on the r²SCAN structure. The slab and the free atoms are each neutral, and each the lowest that a few starting spins led to. The other methods start from r²SCAN's electronic states, and only rVV10 has long-range dispersion. Nothing relaxes, so it's more than a desorption energy. It can't be measured."], "members": [{"member": "AsCl from atom 57, with 3 bonds to Ga", "r²SCAN": 4.62, "r²SCAN+rVV10": 4.92, "PBEsol": 4.69, "RPBE": 3.61, "HSE06": 4.52}, {"member": "Cl from atom 60, with 1 bond to Ga", "r²SCAN": 4.08, "r²SCAN+rVV10": 4.18, "PBEsol": 4.26, "RPBE": 3.74, "HSE06": 4.07}, {"member": "GaCl from atom 51, with 3 bonds to As", "r²SCAN": 3.57, "r²SCAN+rVV10": 3.85, "PBEsol": 3.58, "RPBE": 2.54, "HSE06": 3.51}], "agreement": {"margin": 0.1, "all methods": {"on_each_member's_sign": {"agree": 3, "disagree": 0}, "on_each_pair's_order": {"agree": 2, "disagree": 1}}, "r²SCAN+rVV10 against r²SCAN": {"on_each_member's_sign": {"agree": 3, "disagree": 0}, "on_each_pair's_order": {"agree": 3, "disagree": 0}, "mean_difference": 0.227, "mean_absolute_difference_as_percent_of_the_mean_size": 5.5, "mean_absolute_difference_in_changes_between_members_as_percent_of_their_mean_size": 19.0}, "PBEsol against r²SCAN": {"on_each_member's_sign": {"agree": 3, "disagree": 0}, "on_each_pair's_order": {"agree": 3, "disagree": 0}, "mean_difference": 0.0867, "mean_absolute_difference_as_percent_of_the_mean_size": 2.1, "mean_absolute_difference_in_changes_between_members_as_percent_of_their_mean_size": 16.2}, "RPBE against r²SCAN": {"on_each_member's_sign": {"agree": 3, "disagree": 0}, "on_each_pair's_order": {"agree": 2, "disagree": 1}, "mean_difference": -0.793, "mean_absolute_difference_as_percent_of_the_mean_size": 19.4, "mean_absolute_difference_in_changes_between_members_as_percent_of_their_mean_size": 65.7}, "HSE06 against r²SCAN": {"on_each_member's_sign": {"agree": 3, "disagree": 0}, "on_each_pair's_order": {"agree": 3, "disagree": 0}, "mean_difference": -0.0567, "mean_absolute_difference_as_percent_of_the_mean_size": 1.4, "mean_absolute_difference_in_changes_between_members_as_percent_of_their_mean_size": 8.6}}}]}